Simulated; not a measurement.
{"fragment": "Rh(acac)2", "formula": "RhC10H14O4", "abbreviations": {"acac": "acetylacetonate, C5H7O2"}, "face": "Rh(211)", "about": "Part of a network of reactions for the thermal atomic layer deposition of Rh on itself. The slab was cut from the crystal at rev-vdW-DF2's lattice (a = 3.811 Å), and is 8.4 Å thick, with its lowest 50% of atoms held. It has (111) terraces three atoms wide, between (100) steps. In rev-vdW-DF2's tests of this slab with Cl, CO and an adatom, a finer k-mesh than the energies' moved an energy of adsorption by up to 0.02 eV (1.3%), a wider cell (where the site was the same) by 0.006 eV (0.4%), and more held layers by 0.03 eV (1.7%), where the percentages are of those energies' mean size. The clean slab has no moment in rev-vdW-DF2, but r²SCAN+rVV10 has a magnetic state that is 2 meV an atom lower, which isn't used.", "method": "Plane-wave PAW DFT. rev-vdW-DF2 made the structures and vibrations, from starts that learned potentials proposed, and r²SCAN+rVV10, optB88-vdW and RPBE are single points on those structures. optB88-vdW is close kin to rev-vdW-DF2, so their agreement shows little, and RPBE has no dispersion, so it binds large fragments too weakly. A star marks what is adsorbed. Each fragment is alone in its cell on a clean face, where a film that grows is crowded and rough. Energies are electronic, with no zero-point energy unless they say so. The slab is Rh120, with its lowest 60 atoms held, in a cell of 1.78 nm² by 25 Å, with a dipole correction. Its k-mesh is 2×2 shifted for structures and 2×2 shifted for energies, which are extrapolated from a Gaussian smearing of 0.2 eV. Each energy had a search for lower electronic states. rev-vdW-DF2's also tested for a magnet, and the other methods have spin only where it found one. Free molecules and solids were relaxed in rev-vdW-DF2 too, in cells and meshes of their own, and each method has one cutoff for them and the slab. Atoms count as bonded within 1.22 times the sum of their covalent radii plus 0.1 Å, and hollows of different stacking aren't told apart. Wavenumbers are with the slab held still, so by the reduced mass the stretch of a bond to one of its atoms is too low, by up to about half where that atom is much the lighter.", "search": "The learned potential PET-MAD relaxed 112 starts, which were made by docking it at random sites. It then tried 96 changes to the lowest. Another learned potential relaxed 144 more starts. DFT relaxed 5 of the proposed structures. Its state came from none of those searches' starts, but from a second search or a saddle's descent.", "known_errors": ["Against 9 binding energies of H, O and small molecules on Ru, Rh and Ir, derived from measurements, the mean absolute error was 0.33 eV (29% of the mean size) in rev-vdW-DF2, 0.49 (43%) in r²SCAN+rVV10, 0.33 (29%) in optB88-vdW and 0.29 (25%) in RPBE. In rev-vdW-DF2, all of them were too strong. RPBE's error is mostly that of NH₃ and two alkanes, which it binds too weakly or not at all. In rev-vdW-DF2, 7 differences between them of over 0.2 eV (0.61 on average) were 25% off, and 100% had the right sign. So rev-vdW-DF2 missed our pass mark (0.2 eV and 25%, with differences under 50% off and 85% right in sign). Trends between faces are barely tested. No measured case had a halogen, a precursor or a large ligand, or was on Mo or a compound.", "In all 26 whole reactions that were checked against tabulated enthalpies (of metal halides, carbonyls and RuO₄), all four methods put the way from the gaseous precursor to the film too far uphill, by a mean 1.6 to 1.9 eV a molecule (47% to 57% of the mean size). Their spread doesn't show this error, and how it's shared among the steps is unknown.", "A random 75 early fragments were searched again, about three times as hard and from another seed. In rev-vdW-DF2 that found a state over 0.1 eV lower (3% of a mean formation energy) in 6 of them, by at most 0.8 eV. The larger ones among them had had about 50 to 65 starts on PET-MAD, where later ones have 112."], "first_starts_that_became_something_else_on_PET-MAD": {"Rh(CH3C(O)CC(CH3)O)(acac)* + H*": 6, "Rh(acac)* + acac*": 1, "RhH(CH3C(O)CC(CH3)O)(acac)*": 1}, "formation_energy_eV": {"reaction": "Rh(solid) + 10 CH4(g) + 4 H2O(g) → Rh(acac)2* + 17 H2(g)", "rev-vdW-DF2": 7.89, "r²SCAN+rVV10": 8.57, "optB88-vdW": 7.53, "RPBE": 12.47, "range": "4.94 eV, 54% of their mean size (1.04 eV without RPBE)", "signs": "agree"}, "in_rev-vdW-DF2": {"bonded": "Rh to 5 Rh; C to 1 Rh (×4); O to 1 Rh (×2)", "bonds_to_the_slab_Å": {"Rh1–Rh(s)": [2.56, 2.59, 2.65, 2.68, 2.8], "C6–Rh(s)": [2.21], "O7–Rh(s)": [2.02], "C8–Rh(s)": [2.17], "C20–Rh(s)": [2.16], "O21–Rh(s)": [2.16], "C22–Rh(s)": [2.19]}, "own_bonds_Å": {"C2–C6": 1.51, "C6–O7": 1.33, "C6–C8": 1.45, "C8–C10": 1.47, "C10–C11": 1.51, "Rh1–O15": 2.13, "C10–O15": 1.26, "C16–C20": 1.51, "Rh1–O21": 2.24, "C20–O21": 1.35, "C20–C22": 1.45, "C22–C24": 1.45, "C24–C25": 1.5, "Rh1–O29": 2.1, "C24–O29": 1.26}, "bader_charge_e": -0.52, "bader_charges_e": {"Rh1": 0.56, "C2": 0.03, "C6": 0.6, "O7": -1.02, "C8": -0.12, "C10": 0.83, "C11": 0.0, "O15": -1.08, "C16": 0.02, "C20": 0.54, "O21": -0.98, "C22": -0.12, "C24": 0.82, "C25": 0.01, "O29": -1.07}, "work_function_eV": {"clean": 5.14, "with_it": 4.45}, "d_band_centre_of_the_bonded_atoms_when_clean_eV": -1.72, "largest_move_of_a_slab_atom_Å": 0.14, "wavenumbers_cm-1": "38 61 67 72 84 95 99 106 126 132 144 147 153 161 184 186 201 203 221 236 257 282 290 312 321 378 383 393 407 486 498 525 550 573 577 592 635 747 805 816 856 887 894 966 970 980 987 988 992 995 998 1134 1137 1194 1207 1244 1263 1326 1337 1343 1345 1355 1382 1383 1405 1406 1407 1407 1420 1424 1425 1478 1488 2895 2912 2919 2936 2972 2987 2998 3001 3009 3025 3025 3030 3053 3057", "poses_and_their_eV_above_it_on_the_structures_mesh": [["Rh to 5 Rh; C to 1 Rh (×4); O to 1 Rh (×2)", 0.0], ["Rh to 5 Rh; C to 1 Rh (×4); O to 1 Rh (×2)", 0.11], ["Rh to 5 Rh; O to 1 Rh (×2); C to 1 Rh (×4)", 0.11], ["Rh to 5 Rh; C to 1 Rh (×4); O to 1 Rh (×2)", 0.14], ["Rh to 1 Rh; C to 1 Rh (×2)", 0.38]], "structure_Å": "Rh1 0.00 0.00 0.82; C2 5.40 2.49 2.71; H3 6.24 2.94 2.15; H4 5.45 2.85 3.75; H5 5.52 1.39 2.70; C6 4.09 2.91 2.10; O7 3.93 4.22 1.97; C8 2.96 2.01 2.04; H9 3.13 0.97 2.34; C10 1.56 2.42 2.23; C11 1.20 3.76 2.80; H12 1.09 4.50 1.98; H13 1.97 4.15 3.48; H14 0.22 3.67 3.30; O15 0.59 1.62 2.08; C16 -3.83 -1.24 2.59; H17 -4.25 -2.25 2.47; H18 -4.46 -0.52 2.04; H19 -3.85 -0.97 3.66; C20 -2.41 -1.18 2.09; O21 -1.89 0.07 2.02; C22 -1.58 -2.37 2.23; H23 -2.12 -3.25 2.58; C24 -0.14 -2.43 2.41; C25 0.47 -3.68 2.98; H26 -0.19 -4.55 2.85; H27 1.43 -3.87 2.49; H28 0.65 -3.54 4.05; O29 0.65 -1.48 2.16; Rh(s) -0.28 1.25 -1.41; Rh(s) 0.25 -1.43 -1.40; Rh(s) 2.09 0.28 -0.68; Rh(s) -2.44 0.83 0.08; Rh(s) -1.92 -1.91 0.12; Rh(s) 3.86 2.07 0.07; Rh(s) 3.46 4.75 0.07"}, "run_times": ["a search for a fragment's poses with the learned potential PET-MAD (149 atoms): 1,575 s on 16 vCPUs (AMD EPYC).", "relaxations with a learned potential, and not DFT (149 atoms): 43 s on one shared H100.", "rev-vdW-DF2 relaxation of a slab, 6 runs (120 to 149 atoms): 124 to 4,062 s each on 16 vCPUs (AMD EPYC, AMD EPYC 9755, Intel Xeon).", "rev-vdW-DF2 single point on a slab, with a search for lower electronic states, 3 runs (120 to 149 atoms): 351 to 1,070 s each on 16 vCPUs (AMD EPYC 9755, Intel Xeon).", "r²SCAN+rVV10 single point on a slab, with a search for lower electronic states, 2 runs (120 to 149 atoms): 295 to 766 s each on 16 vCPUs (AMD EPYC, AMD EPYC 9755).", "optB88-vdW single point on a slab, with a search for lower electronic states, 2 runs (120 to 149 atoms): 85 to 320 s each on 16 vCPUs (AMD EPYC, AMD EPYC 9755).", "RPBE single point on a slab, with a search for lower electronic states, 2 runs (120 to 149 atoms): 172 to 174 s each on 16 vCPUs (AMD EPYC 9755, Intel Xeon).", "rev-vdW-DF2 force constants of an adsorbate by finite differences in the DFT code, 5 runs (149 atoms): 4,262 to 6,081 s each on 16 vCPUs (AMD EPYC 9755, Intel Xeon Platinum 8375C)."]}